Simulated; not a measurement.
{"formula": "K3Ag2CeCl9", "space_group": "P-3m1", "property": "effective masses", "method": {"name": "r²SCAN+rVV10 without spin–orbit coupling or phonons, as the bare bands' conductivity masses, averaged over each edge's carriers at 300 K", "program": "The DFT code and BoltzTraP2 26.3.1"}, "notes": ["A carrier's mass is the harmonic mean over directions.", "The distance to the next band is the least at one k-point, among the states within 0.1 eV of the edge.", "A density-of-states mass gives the effective density of states at 300 K, and can lie under the conductivity mass where a band isn't parabolic.", "Spin–orbit coupling splits a degenerate valence top, and can make the holes' density-of-states mass lighter.", "Values are capped at 50 mₑ. A heavier mass is only rough, and the interpolation's noise can make it far too light.", "The remaining notes are on the crystal's structure and ground state.", "r²SCAN+rVV10 puts Cu's and Ag's filled d levels too high, so such a compound's gap is typically 1 to 2 eV too narrow, and can close."], "caution": "Some of these results are doubtful; see the notes after them.", "values": {"electron_mass_mₑ": "over 50", "electron_masses_by_direction_mₑ": {"in the ab plane": "over 50", "along c": "over 50"}, "electron_density_of_states_mass_mₑ": 30, "effective_density_of_conduction_states_at_300_K_per_cm3": 4.2e+21, "conduction_bottom_at": "A", "distance_to_the_next_conduction_band_eV": 0.22, "hole_mass_mₑ": 5.5, "hole_masses_by_direction_mₑ": {"in the ab plane": 4.8, "along c": 7.5}, "hole_density_of_states_mass_mₑ": 8.8, "effective_density_of_valence_states_at_300_K_per_cm3": 6.5e+20, "valence_top_at": "Γ", "distance_to_the_next_valence_band_eV": 0.0}, "structure": {"cell": {"a": 7.368, "c": 9.367}, "sites": [["K", "1a", 0, 0, 0], ["K", "2d", "1/3", "2/3", 0.2482], ["Ag", "2d", "1/3", "2/3", 0.8403], ["Ce", "1b", 0, 0, 0.5], ["Cl", "3e", 0.5, 0, 0], ["Cl", "6i", 0.1652, 0.8348, 0.6682]], "relaxed_in": "r²SCAN+rVV10", "starting_structure": "a calculated one from the Alexandria database"}, "ground_state": {"method": "r²SCAN+rVV10", "program": "dft", "energy_above_hull_meV_per_atom": 64, "magnetic_order": "none"}, "notes_on_the_results": {"notes": ["The conduction band comes within 0.02 eV of its bottom at Γ too.", "Electrons, whose edge lies at A: 13000 mₑ in the ab plane and 58000 along c, with a harmonic mean of 18000. Their band comes within 0.02 eV of that edge at Γ, where the gap counts as direct. Their density-of-states mass, with all bands and valleys, is 30.3 mₑ. At the edge's own wavevector, the next band lies 0.24 eV higher. Among the states within 0.1 eV of the edge, that vertical distance falls to about 0.22 eV.", "Two bands meet at the valence top, to within 5 meV.", "HSE06 puts the conduction bottom at M, so the electrons' masses may differ from these.", "The gap of these bands, 0.25 eV, is well under HSE06's with spin–orbit coupling, 0.96, so their edges may be other states than the real ones, or have other shapes.", "The conduction band may be cerium's 4f, which r²SCAN misplaces."], "on_the_method": {"known_error": "We have no test on bands as narrow as its electrons' and holes', whose masses depend strongly on the functional, and whose real carriers often hop as small polarons."}}, "run_times": {"this_property": ["r²SCAN+rVV10 single point with band energies, 6 runs (15 atoms, 72 k-points): from 5 s (bands at 24 k-points) to 34 s (bands at 320 k-points) on 16 vCPUs, summing to 2.0 min.", "r²SCAN+rVV10 single point with band energies (15 atoms, 72 k-points, bands at 1 k-point): 23 s on 4 vCPUs (Intel Xeon).", "BoltzTraP2, band interpolation and Boltzmann transport (15 atoms, 9 bands, 238 irreducible k-points): 8 s on 4 vCPUs (Intel Xeon).", "Together these used 34 vCPU-minutes."]}}